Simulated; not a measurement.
{"formula": "Ca2NiCu", "space_group": "R3m", "property": "optical response and colour of a metal", "method": {"name": "r²SCAN+rVV10", "program": "dft", "known_error": "In our tests on 21 metals, its reflectance near 633 nm missed the measured one by 4 percentage points in the median, but by 19 to 28 in copper, TiN and AuAl₂, and in an earlier test by 38 in VN."}, "notes": ["The spectrum is that of independent particles, without local fields or spin–orbit coupling. The free electrons' damping isn't calculated, but taken as 0.1 eV. The transitions between bands are smeared by 0.1 eV, and their lifetimes, which would smooth peaks and dips, are left out.", "A reflectance is a flat surface's at normal incidence, and the colour is that of its mirror reflection in daylight. They and ε are means over polarisations. The film is free-standing and has that mean ε, and the sunlight is AM1.5G. The sphere is far smaller than the wavelength, and a value for a range is a mean over photon energy. The dip is the lowest clear local minimum from 390 to 750 nm, and its place is only rough.", "r²SCAN+rVV10 puts the filled d bands of Cu too high, so any transitions from them begin too low, in a true metal by some tenths of an eV. Local fields would change ε most for light polarised perpendicular to its layers.", "The lowest plasmon is taken as the first energy at which ε₁ rises through zero with an ε₂ under 2, or under 5 if that zero is sharp. The strongest peak of energy loss can lie far higher. Over 8 eV ε₁ often grazes zero, so the plasmon can be many eV wide, and another zero could have counted. Its energy hasn't been tested against measurement."], "values": {"unscreened_plasma_energy_of_free_electrons_eV": 4.35, "least_unscreened_plasma_energy_over_polarisations_eV": 4.26, "polarisation_of_plasmon_and_onset": "none, as they are those of the mean ε", "lowest_plasmon_eV": 8.73, "interband_onset_eV": null, "reflectance_percent": {"450 nm": 52, "550 nm": 49, "633 nm": 51, "650 nm": 53}, "permittivity_at_633_nm": {"ε1": -3.4, "ε2": 9.1}, "dip_in_reflectance": {"wavelength_nm": 580, "reflectance_percent": 47}, "interband_ε2": {"0.5 eV": 53, "0.75 eV": 30, "1 eV": 21, "1.25 eV": 14, "1.5 eV": 11, "2 eV": 9.0, "3 eV": 5.7, "5 eV": 2.4}, "plasmonic_quality_−ε1/ε2_at_633_nm": 0.37, "colour_CIELAB": {"L*": 76, "a*": 0, "b*": -2, "C*": 2}, "sunlight_absorbed_by_an_opaque_piece_percent": 39, "daylight_through_a_10_nm_film_percent": 39, "width_of_hyperbolic_range_eV": 0.0, "absorption_of_a_small_sphere_in_water_um2_per_um3": {"400 to 700 nm": 31, "700 to 1350 nm": 9.1}, "mean_interband_ε2_from_800_to_2500_nm": 23}, "structure": {"cell": {"a": 4.039, "c": 21.45}, "sites": [["Ca", "3a", 0, 0, 0], ["Ca", "3a", 0, 0, 0.1721], ["Ni", "3a", 0, 0, 0.419], ["Cu", "3a", 0, 0, 0.753]], "relaxed_in": "r²SCAN+rVV10", "starting_structure": "a calculated one from the Alexandria database"}, "ground_state": {"method": "r²SCAN+rVV10", "program": "dft", "energy_above_hull_meV_per_atom": 29, "magnetic_order": "none"}, "notes_on_the_results": {"notes": ["The free electrons' plasma energy is 4.35 eV (4.4 across c and 4.3 along c). With the transitions between bands, the lowest plasmon lies at 8.73 eV, where the mean ε₁ rises through zero and ε₂, with the free electrons' part, is 0.91. By axis, the lowest plasmons are: 7.43 eV across c and none under 8 eV (a zero at 2.54 eV is too damped) along c.", "Up to 8 eV, the mean ε₂ of the transitions between bands has a local peak of 3.1 at 5.8 eV. It is already over 1 at 0.3 eV, the lowest energy that is looked at, so no onset is given. A clear window, in which it stays under 1 just above the plasmon, is looked for only where the plasmon lies under 5 eV.", "Between 0.5 and 5 eV, a small sphere of it in water absorbs with its most prominent peak at 4.28 eV, where its cross-section for each volume is 136 μm² per μm³ and ε is −2.9 + 2.5i for the polarisation that absorbs most. The sphere's plasmon needs ε₁ near −3.5 and a small ε₂.", "From 3.68 eV to 5.19 eV, ε₁ is negative for one polarisation and positive for another, and that is the widest of several such stretches. But to count as hyperbolic it has to be larger in size than ε₂ in both, and no such range is 0.05 eV wide. Within that stretch it comes nearest at 5.04 eV, where ε is −0.91 + 1.7i across c and 0.64 + 3.9i along c."]}, "run_times": {"this_property": ["r²SCAN+rVV10 single point with independent-particle optics (4 atoms, 578 k-points, 289-point k-mesh for the optics, 74 bands, k·p interpolation between the k-points): 46 s on 4 vCPUs (Intel Xeon)."]}}